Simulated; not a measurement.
{"material": "perovskite CaTiO₃ with 2 Gd for Ca and 1 Ca vacancy in 8 formula units, in the lowest arrangement found, stress-free", "wanted": "its permittivity, soft modes and gap, as a capacitor's dielectric", "series": ["perovskite ATiO₃ with 2 Gd for A and 1 A vacancy in 8 formula units, in the lowest arrangement found, stress-free: A changes", "perovskite CaTiO₃ with 2 M for Ca and 1 Ca vacancy in 8 formula units, in the lowest arrangement found, stress-free: M changes"], "method": "Plane-wave PAW DFT in VASP 6.6.1 (a patched build, r10), at 0 K and without spin, in a neutral periodic cell, Ca₅Gd₂Ti₈O₂₄. It has a cutoff of 600 eV, mostly the GW potentials, a correction for Pulay stress, and 8 k-points, moved a quarter of a step off Γ. The 4f shell of Gd is held in the core. The learned potential PET-MAD relaxed all 6 distinct arrangements of the added and missing atoms. It then searched for distortions from 190 shaken starts, and PBEsol relaxed its lowest 6 minima and went on from the lowest. The arrangements had two searches, of which the second and longer favoured symmetric ones, and replaced the first only if PBEsol put it 3 meV per formula unit lower. As the cell repeats, its added Gd atoms form endless rows of sites under 4 Å apart. Each functional relaxed the atoms and the lattice itself, and went on downhill wherever a vibration at Γ was unstable, alone or with a strain, whose stiffness was taken from the learned potential. So only distortions with this cell's period were tried. Force constants are by central differences: along all 114 directions in PBEsol, and along the soft and polar ones (19 in r²SCAN+rVV10 and 19 in the LDA) in the others, with PBEsol's between the rest. Optical permittivities and Born charges are by perturbation theory, which VASP doesn't have for meta-GGAs. So each permittivity that is labelled r²SCAN+rVV10 has that functional's structure and forces, but PBEsol's optical part and Born charges on that structure. For fields of 1 MV/cm, the atoms are relaxed at fixed strain under the field's forces on their zero-field Born charges, with the symmetry that the field leaves. Gaps are on a finer mesh through Γ. A hybrid's is for the r²SCAN+rVV10 structure, as PBEsol's gap there plus the hybrid's change from it on a coarse mesh. The dielectric-dependent hybrid is PBE0 with its share of exact exchange set to 1 over PBEsol's mean optical permittivity there.", "definitions": "Permittivities are relative and at fixed strain, for one domain with classical ions at 0 K, and have no part from moving walls, hopping defects or carriers. a, b and c are the conventional axes of the ideal perovskite structure, as this cell deforms them. Where it shears them, values along a, b and c are along the three perpendicular directions that lie nearest to them. A mean is a third of the trace. A numerical range is for every force constant being 0.1 eV/Å² stiffer or softer, and a permittivity is given as over a value where a direction that carries a dipole is too flat to resolve. The permittivity between two fields is the change in electric displacement over the change in field, each applied to the relaxed cell. An axis's soft mode is the lowest transverse vibration that gives at least a tenth of the ions' permittivity along it, or else the one that gives most. Where several give about a tenth, a slight change in the forces can change which that is. A negative frequency is an imaginary one. A polar distortion is one that allows a polarisation which the ions on their ideal sites wouldn't, and may be only a dopant's off-centring. Shifts are from the nearest ideal sites, less the anions' mean shift. Their polarisation has no part from the electrons, and includes that of the atoms that move around a dopant or vacancy, which isn't ferroelectricity. Space groups hold within 0.012 Å, and coordinations are Hoppe's effective ones. A cell's framework is the bonds of the cations on Ti's sites, up to 1.3 times each one's mean length. The cell counts as its phase while it keeps most of the ideal framework's bonds, gains few others, and keeps roughly its shape, so it may be tilted, distorted, or rebuilt around a dopant.", "known_errors": ["Against measurements, where the first method is judged by marks that were set beforehand. In these checks alone, a cell with any polar distortion counts as having a 1/ε of 0, since none of the measured crystals is ferroelectric.", "1/ε of titanates and KTaO₃ at room temperature, in r²SCAN+rVV10, PBEsol and the LDA: 5 values are off by a mean 46%, 61% and 32%, or with signs −43%, −61% and −12% (mark 20%). That misses. Scored again afterwards, with each polar cell's own permittivity: 5 values are off by a mean 36%, 42% and 32%, or with signs −33%, −41% and −12%.", "1/ε of rutile, titanates and BaZrO₃ under 50 K, in r²SCAN+rVV10, PBEsol and the LDA: 6 values are off by a mean 32%, 49% and 31%, or with signs −27%, −49% and −2.7% (mark 20%). That misses.", "1/ε between undoped oxides or their axes, in r²SCAN+rVV10, PBEsol and the LDA: 20 changes are off by 23%, 24% and 26% of their mean size (mark 50%); the sign is right in 20, 20 and 20 of 20 (mark 80%). That passes. Scored again afterwards, with each polar cell's own permittivity: 20 changes are off by 24%, 26% and 26% of their mean size; the sign is right in 20, 19 and 20 of 20.", "1/ε with doping or alloying, in rutile, perovskites and MgO, where Al in rutile has only a sign, in r²SCAN+rVV10, PBEsol and the LDA: 7 changes are off by 132%, 122% and 136% of their mean size (mark 50%); the sign is right in 8, 5 and 7 of 10 (mark 80%). That misses. Scored again afterwards, with each polar cell's own permittivity: 7 changes are off by 62%, 72% and 63% of their mean size; the sign is right in 8, 6 and 7 of 10.", "Whether a crystal, alloy or strained film is ferroelectric when cold, in r²SCAN+rVV10, PBEsol and the LDA: it's right in 17, 15 and 17 of 19 (mark 80%). That passes.", "SrTiO₃'s permittivity between ±1 MV/cm at room temperature, from a fit that is probably extrapolated, and which of two directions in rutile a field lowers more, in r²SCAN+rVV10, PBEsol and the LDA: 1 value is off by 39%, 54% and 17%, or with signs 39%, 54% and 17% (mark 30%); the sign is right in 1, 1 and 1 of 1 (mark 100%). That misses.", "Undoped oxides' soft modes at room temperature, in r²SCAN+rVV10, PBEsol and the LDA: 11 values are off by a mean 17%, 27% and 15%, or with signs −14%, −27% and −9% (mark 15%). That misses.", "Undoped oxides' lattice constants at room temperature, in r²SCAN+rVV10, PBEsol and the LDA: 12 values are off by a mean 0.2%, 0.3% and 1.2%, or with signs −0.2%, −0.3% and −1.2% (mark 0.5%). That passes.", "Undoped oxides' optical permittivity, which for the first method is PBEsol's on its structure, in r²SCAN+rVV10, PBEsol and the LDA: 7 values are off by a mean 15%, 16% and 15%, or with signs 15%, 16% and 15% (mark 10%). That misses.", "Undoped oxides' gaps, mostly optical ones, in HSE06, the dielectric-dependent hybrid, r²SCAN+rVV10, PBEsol and the LDA: 18 values are off by a mean 8%, 6%, 29%, 42% and 40%, or with signs −2.6%, 3.0%, −29%, −42% and −40% (mark 10%); 11 changes are off by 38%, 20%, 38%, 48% and 43% of their mean size (mark 50%); the sign is right in 10, 11, 10, 9 and 10 of 11 (mark 80%). That passes.", "Undoped CaTiO₃'s permittivity in r²SCAN+rVV10 is about 290 to 590 along its axes, against a measured 170 at room temperature (quoted by Železný and others).", "A ferroelectric cell's permittivity is that of one frozen domain. So a dopant or strain that makes it more polar can lower it here, and yet raise it at room temperature, by bringing the Curie point nearer. No such permittivity has a check against measurements.", "A finer k-mesh moved a soft mode's force constant by up to 0.1 eV/Å² in rutile, anatase and SrTiO₃, which is about 3% of a permittivity of 100, and 30% of one of 1,000. Equivalent axes can differ by as much. Four cases were repeated whole on finer meshes, which moved their gaps by under 1%.", "In the first 63 repeats in Quantum ESPRESSO, with other potentials, PBEsol's 1/ε differed by a median 3%. Soft crystals differed more: KTaO₃'s permittivity was about 330 here and 2,500 there, and BaO's 109 and 75.", "A doped cell is one arrangement, and not an average over them. So the arrangement, and the cell's shape, can decide the sign of a change, and of a trend with the share.", "The learned potential slightly favours polar forms. Of the first 135 cells that were searched again from another seed, two ended lower, by 1 and 4 meV per formula unit. "], "doubts": ["Some of these results are doubtful; see the notes after them."], "static_permittivity_along_a_b_c": {"r²SCAN+rVV10": [107, 60.5, 103], "PBEsol": [109, 58.2, 111], "LDA": [95.4, 64.9, 84.5]}, "mean_static_permittivity": {"r²SCAN+rVV10": 90.4, "PBEsol": 92.7, "LDA": 81.6}, "optical_permittivity_along_a_b_c": {"PBEsol on the r²SCAN+rVV10 structure": [6.02, 6.09, 6.17], "PBEsol": [5.99, 6.05, 6.16], "LDA": [6.08, 6.2, 6.22]}, "along c (the most polarisable axis in PBEsol)": {"static_permittivity's_numerical_range": {"r²SCAN+rVV10": [99.2, 107], "PBEsol": [106, 116], "LDA": [81.9, 87.4]}, "permittivity_between_fields_of_±1_MV_per_cm": {"r²SCAN+rVV10": 97.4, "PBEsol": 104, "LDA": 81.9}, "polarisation_gained_in_each_field_uC_per_cm2": {"r²SCAN+rVV10": [8.54, 8.54], "PBEsol": [9.08, 9.08], "LDA": [7.16, 7.16]}, "energy_stored_in_each_field_J_per_cm3": {"r²SCAN+rVV10": [4.13, 4.13], "PBEsol": [4.38, 4.38], "LDA": [3.51, 3.51]}}, "soft_mode_along_a_b_c_per_cm": {"r²SCAN+rVV10": [108, 223, 130], "PBEsol": [80, 218, 120], "LDA": [108, 178, 130]}, "its_share_of_the_ions'_permittivity": {"r²SCAN+rVV10": [0.17, 0.3, 0.15], "PBEsol": [0.1, 0.11, 0.15], "LDA": [0.16, 0.13, 0.16]}, "the_cell's_lowest_and_highest_optical_vibration_per_cm": {"PBEsol": [80, 810]}, "gap_eV": {"r²SCAN+rVV10": 2.93, "PBEsol": 2.54, "LDA": 2.51, "HSE06": 4.09, "dielectric-dependent hybrid": 4.03}, "dielectric-dependent_hybrid's_share_of_exact_exchange": 0.164, "space_group": {"r²SCAN+rVV10": "Pm, with a polar distortion", "PBEsol": "Pm, with a polar distortion", "LDA": "Pm, with a polar distortion"}, "a_b_c_A": {"r²SCAN+rVV10": [3.804, 3.818, 3.801], "PBEsol": [3.799, 3.817, 3.795], "LDA": [3.765, 3.775, 3.761]}, "angles_deg": {"r²SCAN+rVV10": [90.0, 90.0, 91.1], "PBEsol": [90.0, 90.0, 91.3], "LDA": [90.0, 90.0, 91.3]}, "volume_per_formula_unit_A3": {"r²SCAN+rVV10": 55.2, "PBEsol": 55.02, "LDA": 53.45}, "mean_polar_shift_of_Ti_along_a_b_c_A": {"r²SCAN+rVV10": [-0.034, 0.088, 0.0], "PBEsol": [-0.039, 0.095, 0.0], "LDA": [-0.026, 0.074, 0.0]}, "polarisation_of_the_ions'_shifts_by_formal_charges_uC_per_cm2": {"r²SCAN+rVV10": 18.3, "PBEsol": 19.9, "LDA": 16.5}, "mean_angle_at_the_anions_that_join_octahedra_deg": {"r²SCAN+rVV10": 153.1, "PBEsol": 152.7, "LDA": 152.5}, "what_explains_them_in_r²SCAN+rVV10": {"by_element": {"Gd": {"mean_bond_A": 2.405, "shortest_bond_A": 2.292, "coordination": 7.8, "largest_shift_A": 0.34, "mean_PBEsol_born_charge_along_a_b_c_e": [3.76, 4.08, 3.71]}, "Ca": {"mean_bond_A": 2.455, "shortest_bond_A": 2.29, "coordination": 7.6, "largest_shift_A": 0.32, "mean_PBEsol_born_charge_along_a_b_c_e": [2.47, 2.5, 2.44]}, "Ti": {"mean_bond_A": 1.944, "shortest_bond_A": 1.816, "coordination": 5.8, "largest_shift_A": 0.15, "mean_PBEsol_born_charge_along_a_b_c_e": [6.48, 6.49, 6.79]}, "O": {"largest_shift_A": 0.51, "mean_PBEsol_born_charge_along_a_b_c_e": [-2.99, -3.02, -3.08]}}, "framework's_bonds": {"ideal": 48, "lost": 0, "new": 0}, "valence_edge": {"over_the_mean_potential_at_the_oxygen_cores_eV": 121.94, "elements'_shares": {"O": 0.95}}, "conduction_edge": {"over_the_mean_potential_at_the_oxygen_cores_eV": 124.87, "elements'_shares": {"Ti": 0.93, "O": 0.05}}}, "changes": {"from": "perovskite CaTiO₃, stress-free", "1000 over the mean static permittivity": {"r²SCAN+rVV10": 9.1, "PBEsol": 10.6, "LDA": 7.1, "methods_agree_on_the_sign": "yes", "note": "In PBEsol this change is only an estimate, since a direction in the cell that it's compared with is too flat to resolve. With a force constant of 0.02 eV/Å² there, 1000 over that cell's permittivity is 0.2, but it could be from 0 to 0.9."}, "the permittivity between fields of ±1 MV/cm along the most polarisable axis": {"r²SCAN+rVV10": -93.6, "PBEsol": -104.0, "LDA": -67.1, "methods_agree_on_the_sign": "yes"}, "the gap, in eV": {"r²SCAN+rVV10": 0.09, "PBEsol": 0.11, "LDA": 0.09, "HSE06": 0.12, "dielectric-dependent hybrid": 0.17, "methods_agree_on_the_sign": "yes"}}, "r²SCAN+rVV10_structure": {"cell_A": [[7.607, -0.074, 0.0], [-0.075, 7.636, 0.0], [0.0, 0.0, 7.603]], "fractional_positions": {"Gd": "0.9764 0.0172 0.0000; 0.9792 0.5341 0.0000", "Ca": "0.0269 0.9830 0.5000; 0.0101 0.4835 0.5000; 0.4795 0.0301 0.0000; 0.4724 0.5201 0.0000; 0.5233 0.4828 0.5000", "Ti": "0.2478 0.2547 0.2536; 0.2478 0.2547 0.7464; 0.2595 0.7627 0.2559; 0.2595 0.7627 0.7441; 0.7448 0.2514 0.2558; 0.7448 0.2514 0.7442; 0.7389 0.7595 0.2553; 0.7389 0.7595 0.7447", "O": "0.2179 0.2014 0.0000; 0.0013 0.1982 0.2854; 0.2846 0.9984 0.2811; 0.2725 0.3052 0.5000; 0.0013 0.1982 0.7146; 0.2846 0.9984 0.7189; 0.2974 0.7782 0.0000; 0.0012 0.7862 0.2010; 0.2027 0.4949 0.2056; 0.2011 0.7191 0.5000; 0.0012 0.7862 0.7990; 0.2027 0.4949 0.7944; 0.8107 0.2780 0.0000; 0.5018 0.2886 0.2076; 0.7208 0.9964 0.1942; 0.7147 0.2299 0.5000; 0.5018 0.2886 0.7924; 0.7208 0.9964 0.8058; 0.7242 0.6983 0.0000; 0.5008 0.6925 0.2801; 0.7972 0.4958 0.2796; 0.7910 0.7807 0.5000; 0.5008 0.6925 0.7199; 0.7972 0.4958 0.7204"}}, "notes_on_the_results": {"doubts": ["In r²SCAN+rVV10, PBEsol and the LDA the cell is polar, so its permittivity may be a frozen ferroelectric's, and far from that at room temperature."]}, "run_times": ["a search with the learned potential PET-MAD (39 atoms): 256 s on 16 vCPUs (AMD EPYC).", "a search with the learned potential PET-MAD (39 atoms): 219 s on 32 vCPUs (Intel Xeon).", "PBEsol relaxation in VASP, 7 runs (39 atoms): 256 to 609 s each on 32 vCPUs (AMD EPYC).", "PBEsol forces on displaced atoms in VASP, 8 runs (39 atoms): 904 to 1,987 s each on 32 vCPUs (AMD EPYC, Intel Xeon).", "r²SCAN+rVV10 relaxation in VASP (39 atoms): 870 s on 32 vCPUs (AMD EPYC).", "PBEsol permittivity and Born charges by perturbation theory in VASP, 2 runs (39 atoms): 1,585 to 1,712 s each on 32 vCPUs (AMD EPYC).", "r²SCAN+rVV10 forces on displaced atoms in VASP, 5 runs (39 atoms): 896 to 1,409 s each on 32 vCPUs (AMD EPYC, Intel Xeon).", "r²SCAN+rVV10 relaxation under constant forces in VASP (39 atoms): 1,619 s on 32 vCPUs (Intel Xeon).", "r²SCAN+rVV10 levels on a fine mesh in VASP (39 atoms): 592 s on 32 vCPUs (Intel Xeon).", "PBEsol relaxation under constant forces in VASP (39 atoms): 438 s on 32 vCPUs (AMD EPYC).", "PBEsol levels on a fine mesh in VASP, 2 runs (39 atoms): 453 to 532 s each on 32 vCPUs (AMD EPYC).", "LDA relaxation in VASP (39 atoms): 446 s on 32 vCPUs (AMD EPYC).", "LDA forces on displaced atoms in VASP, 3 runs (39 atoms): 430 to 1,119 s each on 32 vCPUs (AMD EPYC, Intel Xeon).", "LDA permittivity and Born charges by perturbation theory in VASP (39 atoms): 1,282 s on 32 vCPUs (AMD EPYC).", "LDA relaxation under constant forces in VASP (39 atoms): 197 s on 32 vCPUs (Intel Xeon).", "LDA levels on a fine mesh in VASP (39 atoms): 498 s on 32 vCPUs (AMD EPYC).", "HSE06 single point in VASP (39 atoms): 772 s on 32 vCPUs (AMD EPYC).", "dielectric-dependent hybrid single point in VASP (39 atoms): 708 s on 32 vCPUs (AMD EPYC)."]}